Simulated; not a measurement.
{"formula": "Ba2YInSe5", "space_group": "Cmc2_1", "property": "surface energy and band edges", "of": {"face": "(1 0 0)", "termination": "Ba2YInSe5, with Ba2YInSe5 at 2.13 Å beneath it as cut"}, "method": {"name": "r²SCAN+rVV10 on a slab, with HSE06 for the band edges that are marked so", "program": "dft", "known_error": "In our tests on ten faces, ionisation energies were on average 0.4 eV off in HSE06 and 0.8 in r²SCAN, and up to 1.1 and 1.7 too low (MgO), and seven faces' affinities 0.3 and 0.4 eV off on average, and up to 0.9 and 1.2; the surface energy is untested."}, "notes": ["The band edges are the crystal's own, and leave out the face's states in the gap.", "The cut breaks 9.6 Ba–Se (3.26 to 3.54 Å), 3.2 Y–Se (2.84 to 2.95 Å) and 1.6 In–Se (2.62 Å) bonds per nm², for the two new faces together.", "The slab is bare and stoichiometric. A learned potential (PET-OMat) chose its cut and starting positions, from which r²SCAN+rVV10 relaxed it, with its middle held. A reconstruction may have been missed.", "The remaining notes are on the crystal's structure and ground state.", "The gap in r²SCAN+rVV10 is typically 20 to 30% too narrow, by our tests."], "structure": {"cell": {"a": 4.27, "b": 18.811, "c": 13.322}, "sites": [["Ba", "4a", 0, 0.1172, 0], ["Ba", "4a", 0, 0.1325, 0.3679], ["Y", "4a", 0, 0.2107, 0.6639], ["In", "4a", 0, 0.4482, 0.2449], ["Se", "4a", 0, 0.05, 0.6314], ["Se", "4a", 0, 0.291, 0.0238], ["Se", "4a", 0, 0.3129, 0.3127], ["Se", "4a", 0, 0.3568, 0.6813], ["Se", "4a", 0, 0.4948, 0.9163]], "relaxed_in": "r²SCAN+rVV10", "starting_structure": "a measured one from the Crystallography Open Database", "slab": {"atoms": 144, "thickness_A": 17.1, "surface_cell": {"a": 13.32, "b": 18.81, "gamma": 90.0}}}, "values": {"surface_energy_J_per_m2": 0.89, "ionisation_energy_eV": 5.1, "electron_affinity_eV": 3.52, "ionisation_energy_hse06_eV": 5.36, "electron_affinity_hse06_eV": 3.32, "gap_at_face_eV": 1.34, "filled_surface_states_above_valence_top_eV": 0.24, "tensile_surface_stress_averaged_over_directions_N_per_m": 0.0, "outer_atoms_move_out_from_slab_middle_A": {"In": -0.33, "Se": {"least": -0.25, "greatest": 0.27}, "Y": -0.46, "Ba": -0.14}}, "ground_state": {"method": "r²SCAN+rVV10", "program": "dft", "energy_above_hull_meV_per_atom": 0, "magnetic_order": "none"}, "notes_on_the_results": {"notes": ["Another cut of this face gives 0.84 J/m²."]}, "run_times": {"this_property": ["The learned potential PET-OMat, first guess at the structure, which DFT may not use (18 atoms): 11 s on 4 vCPUs (AMD EPYC).", "The learned potential PET-OMat, screening and relaxations of candidate slabs, 4 runs (at most 128 atoms): from 49 s (1 face) to 4.5 min (14 faces) on 16 vCPUs, summing to 8.3 min.", "r²SCAN+rVV10 relaxation in a fixed cell (36 atoms, 8 k-points, cell with vacuum, 8 steps): 2.4 min on 4 vCPUs (AMD EPYC).", "r²SCAN+rVV10 relaxation in a fixed cell, 5 runs (cell with vacuum): from 77 s (90 atoms, 2 k-points, 6 steps) to 5.6 min (144 atoms, 2 k-points, 7 steps) on 16 vCPUs, summing to 15 min.", "r²SCAN+rVV10 single point, 6 runs: from 46 s (18 atoms, 30 k-points) to 84 s (36 atoms, 10 k-points, cell with vacuum) on 4 vCPUs (Intel Xeon), summing to 6.3 min.", "r²SCAN+rVV10 single point, 13 runs: from 19 s (90 atoms, 1 k-point, cell with vacuum) to 4.5 min (90 atoms, 4 k-points, cell with vacuum) on 16 vCPUs, summing to 25 min.", "r²SCAN+rVV10 single point with band energies, 3 runs (cell with vacuum): from 96 s (54 atoms, 10 k-points, bands at 21 k-points) to 23 min (144 atoms, 4 k-points, bands at 9 k-points) on 16 vCPUs, summing to 31 min.", "r²SCAN+rVV10 single point with band energies, 2 runs (18 atoms, 20 k-points, bands at 1 k-point): 28 to 30 s each on 4 vCPUs (Intel Xeon).", "HSE06 single point (18 atoms, 20 k-points): 30 s on 32 vCPUs (Intel Xeon).", "HSE06 single point, 3 runs (cell with vacuum): from 2.5 min to 4.0 min (both of those: 90 atoms, 1 k-point) on 16 vCPUs, summing to 9.6 min.", "Together these used 25 vCPU-hours.", "These runs were for 5 cuts of its faces together."]}}